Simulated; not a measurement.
{"formula": "C12H22N2O3S", "space_group": "Pc", "property": "refractive index and optical absorption", "method": {"name": "r²SCAN+rVV10 by independent particles, moved to HSE06's gap, without excitons, local fields, phonons or spin–orbit coupling", "program": "dft", "known_error": "In our tests on three crystals of molecules or rare-gas atoms the refractive index was 6 to 9% too high, partly because their relaxed cells are denser than the measured ones."}, "notes": ["Local fields, which are strong in a molecule or a molecular ion, would lower the index most along its bonds, and can halve the birefringence, though they hardly changed a carbonate's.", "The onsets rest on HSE06's gap, which is too narrow in such crystals, and leave out excitons, which lower a real edge and so take back much of that error, or reverse it. In our two tests, that gap lay 0.3 and 0.4 eV above the measured edge of absorption.", "Coordinates of k are in the reciprocal axes of the conventional cell.", "The remaining notes are on the crystal's structure and ground state.", "In a crystal of molecules, the gap in r²SCAN+rVV10 was typically 35 to 45% narrower than by G₀W₀ in our tests."], "caution": "The crystal's structure or ground state is in some doubt; see the notes after the results.", "structure": {"cell": {"a": 9.583, "b": 6.387, "c": 14.152, "beta": 128.5}, "sites": [["C", "2a", 0, 0.0423, 0], ["C", "2a", 0.0566, 0.3996, 0.0705], ["C", "2a", 0.1148, 0.1933, 0.0857], ["C", "2a", 0.2123, 0.3189, 0.4139], ["C", "2a", 0.2579, 0.4535, 0.9127], ["C", "2a", 0.4573, 0.4141, 0.9964], ["C", "2a", 0.6826, 0.1235, 0.0877], ["C", "2a", 0.6968, 0.1128, 0.5888], ["C", "2a", 0.7698, 0.3045, 0.882], ["C", "2a", 0.83, 0.0957, 0.9001], ["C", "2a", 0.8874, 0.1901, 0.679], ["C", "2a", 0.886, 0.4545, 0.97], ["H", "2a", 0.0454, 0.1181, 0.5124], ["H", "2a", 0.0679, 0.2974, 0.3557], ["H", "2a", 0.1456, 0.5168, 0.1374], ["H", "2a", 0.2035, 0.4063, 0.8214], ["H", "2a", 0.196, 0.3533, 0.9402], ["H", "2a", 0.2647, 0.2159, 0.381], ["H", "2a", 0.2669, 0.269, 0.5049], ["H", "2a", 0.4317, 0.1268, 0.9178], ["H", "2a", 0.4309, 0.1166, 0.0368], ["H", "2a", 0.5216, 0.489, 0.9633], ["H", "2a", 0.5202, 0.4681, 0.0882], ["H", "2a", 0.5186, 0.2383, 0.734], ["H", "2a", 0.5478, 0.4909, 0.783], ["H", "2a", 0.6154, 0.1793, 0.6113], ["H", "2a", 0.639, 0.1661, 0.4976], ["H", "2a", 0.7505, 0.2001, 0.0575], ["H", "2a", 0.7366, 0.1847, 0.1767], ["H", "2a", 0.7398, 0.0216, 0.3341], ["H", "2a", 0.8396, 0.3855, 0.4584], ["H", "2a", 0.8908, 0.3611, 0.6798], ["H", "2a", 0.946, 0.1382, 0.7703], ["H", "2a", 0.9725, 0.1338, 0.6577], ["O", "2a", 0.3162, 0.0638, 0.7645], ["O", "2a", 0.4197, 0.0526, 0.1555], ["O", "2a", 0.4186, 0.297, 0.2879], ["N", "2a", 0.491, 0.1847, 1.0039], ["N", "2a", 0.6044, 0.3586, 0.7804], ["S", "2a", 0.3325, 0.1169, 0.2077]], "relaxed_in": "r²SCAN+rVV10", "starting_structure": "a measured one from the Crystallography Open Database"}, "values": {"refractive_index_at_long_wavelengths": 1.66, "electronic_permittivity": 2.77, "refractive_index_at_589_nm": 1.69, "refractive_index_at_589_nm_by_polarisation": {"at 20° from c": 1.56, "along b": 1.7, "at 59° from a": 1.81}, "birefringence_at_long_wavelengths": 0.206, "birefringence_at_589_nm": 0.244, "abbe_number": 28, "onset_of_direct_absorption_at_1_per_μm_eV": 4.64, "onset_above_band_gap_eV": 0.02, "onset_of_direct_absorption_at_10_per_μm_eV": 4.64, "direct_absorption_at_589_nm_per_μm": 0, "efficiency_of_an_ideal_solar_cell_0.5_μm_thick_by_direct_absorption_percent": 0.0}, "ground_state": {"method": "r²SCAN+rVV10", "program": "dft", "energy_above_hull_meV_per_atom": 112, "magnetic_order": "none"}, "notes_on_the_results": {"notes": ["Every transition is moved up by 0.83 eV, which makes the least direct gap 4.64 eV, as in HSE06. That is also its band gap, to within 0.02 eV.", "The transition across r²SCAN+rVV10's least direct gap, at the zone-boundary point k = (0.5, 0, 0), is weak: its Kane energy 2|p|²/m is 0.66 eV, as a mean over polarisations. That is summed over the 2 transitions within about 0.03 eV of the lowest. The first transition at that point whose mean Kane energy is 1 eV or more lies 0.20 eV higher. But absorption is strong just above that gap, so the transition across the least direct gap doesn't describe the edge.", "The polarisations' onsets lie close together: their spread, from where one reaches 1 per μm to where all do, is 0.02 eV.", "Up to 12 eV, the mean ε₂, smoothed by 0.1 eV, has peaks of 4.9 at 4.9 eV and 2.8 at 6.2 eV.", "The remaining notes are on the crystal's structure and ground state.", "Its volume ends 7% smaller and its cell's a ends 7% shorter than in the measured structure from which it began. The calculation leaves out thermal and zero-point expansion."]}, "run_times": {"this_property": ["HSE06 single point with band energies (80 atoms, 12 k-points, bands at 6 k-points): 44 s on 32 vCPUs (Intel Xeon).", "r²SCAN+rVV10 single point with independent-particle optics (80 atoms, 24 k-points, 12-point k-mesh for the optics, 280 bands, k·p interpolation between the k-points): 70 s on 16 vCPUs (Intel Xeon).", "r²SCAN+rVV10 single point with independent-particle optics (80 atoms, 24 k-points, 1 k-point for the optics, 115 empty bands): 77 s on 16 vCPUs (Intel Xeon).", "Together these used 63 vCPU-minutes."]}}